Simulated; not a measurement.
{"property": "core-level binding energies and their shifts (XPS)", "surface": "hydroxylated monoclinic HfO₂(-111), with 2.3 terminal OH and 2.3 bridging OH per nm²", "species": "What this step leaves on the surface.", "step": "First ligand exchange, on hydroxylated monoclinic HfO₂(-111), with 2.3 terminal OH and 2.3 bridging OH per nm²: HfCp₂Cl₂ binds at O–H and loses Cl as HCl", "equation": "O–H* + HfCp₂Cl₂ → O–Hf(C₅H₅)₂Cl* + HCl", "notation": "A star marks what is bound to the surface. Cp is cyclopentadienyl.", "molecules": ["HfCp₂Cl₂, dichlorobis(cyclopentadienyl)hafnium", "HCl, hydrogen chloride"], "structure_from": "r²SCAN+rVV10 in our DFT code relaxed it, after a search with a learned potential. In that functional the step's energy is -0.72 eV, where a negative one is downhill. That doesn't show that the step occurs, and the product may have lower forms.", "series": ["Core levels after a step on several surfaces: HfCp₂Cl₂ binds at X–H and loses Cl as HCl, changing the surface", "Core levels after a step on hydroxylated monoclinic HfO₂(-111), with 2.3 terminal OH and 2.3 bridging OH per nm²: Hf(C₅H₅)₂L₂ binds at O–H and loses L as HL, changing the ligand L", "Core levels after a step on hydroxylated monoclinic HfO₂(-111), with 2.3 terminal OH and 2.3 bridging OH per nm²: a precursor of Hf binds at O–H and loses Cl as HCl, changing the rest of the precursor"], "slab": "The slab was cut from the bulk crystal, with 3 trilayers, of which the lowest is held. Water was split on it, at places that were sought with the learned potential PET-MAD and ranked in r²SCAN+rVV10. Its back has the same ending, which is held too. Here its cell has 78 O, 37 Hf, 21 H, 10 C and Cl in all, on 1.31 nm², which makes 0.76 of the added species per nm². A terminal OH can lean over to bridge two Hf at almost no change of energy, so an adsorbate can move it. On the like face of ZrO₂ every OH is bridging.", "definition": "A binding energy is the energy that takes one electron out of that atom's core shell, with the other electrons relaxed and the nuclei held, as in the main line of an X-ray photoelectron spectrum (XPS). It counts from the clean face's vacuum level, with the substrate's own lines held where they are on the clean face, as spectra are aligned in practice. A measured spectrum counts from the sample's Fermi level, and so lies several eV lower, so it's the distances between the lines here, the substrate's included, that compare with one. A shift is this line less the other, so that a positive one is a higher binding energy. Its initial-state part is the change in the depth of the shell's Kohn–Sham level without a hole, and its final-state part is the rest, which is negative where the hole is better screened. Satellites, multiplets and vibrations are left out.", "method": "Plane-wave PAW DFT in VASP 6.6.1, in r²SCAN, HSE06 and PBEsol, all on that one structure, with a cutoff of 450 eV, real-space projectors, Gaussian smearing of 0.05 eV, the Γ point, and the Coulomb kernel cut off across the vacuum. The PAW files are O, Hf_sv_GW, H, C and Cl_GW. Each energy is the difference of two self-consistent total energies, with and without the hole (ΔSCF). The hole is spherical and has no spin, and the rest of the core is frozen. The runs have no spin. The electron leaves the slab. Our own classical correction turns the thin slab, with a hole in every cell, into a thick solid with one hole. It treats the hole as a charge in a layered dielectric (after Komsa and Pasquarello, Phys. Rev. Lett. 110, 095505, 2013), whose permittivity is the slab's own answer to a field in r²SCAN. With a hole the bands' fillings are held, with few or no empty bands, so VASP's warnings of too few bands and of their order are expected. The energy is minimised until a step gains under 3 meV, or for at most 16 steps (twice, if those still gain over 30), in PBEsol from the ground state's orbitals, and then in each other functional from the last one's. That aims at the state which grows out of the ground state, though where the hole pulls an empty level down, electrons can drift into it. Charges are Bader's, from critic2, and count the hole's own. They're only a rough guide to a shift, since a hole makes its atom's basin swell, and the border between two atoms of one element moves easily. So a species' gain of Bader electrons overstates what the hole draws from the slab, most of all where its atom is bonded to the surface. A bond here is a distance within about 0.4 Å of the sum of two covalent radii.", "scale": "The calculation gives only differences, so each functional is made to match one measured line of each element, which no shift depends on: Hf 4f7/2 at 14.2 eV from the Fermi level in hafnium (as given by the X-Ray Data Booklet), with HSE06 made to match r²SCAN on HfCl4 gas instead; Cl 2p3/2 at 207.39 eV in HCl gas (as given by Beach, 1985); C 1s at 290.84 eV in CH4 gas (as given by Wang and Chong, 2025); O 1s at 539.9 eV in H2O gas (as given by Ozaki et al., 2016). ", "known_errors": "Our lab check was on OH, water and small molecules on oxides, half of them on TiO₂. r²SCAN missed 14 measured shifts between two lines of one element in one sample by 0.30 eV on average, or 11% of their mean size (HSE06 by 0.31 eV and PBEsol by 0.29 eV), and by 1.1 at most, and had the right sign in 14 of the 14 of 0.2 eV or more. It missed 4 distances between lines of unlike elements by 0.34 eV on average, or 0.16% (HSE06 by 0.26 eV and PBEsol by 0.53 eV), and by 0.5 at most. That met our own marks. It had no case like this one, with such a species on this sort of substrate, so these values' errors may be larger. A transition metal's own line in a compound is less sure: r²SCAN missed 6 measured shifts of Ti, Cr, Fe and Co between gases by 0.45 eV on average, or 18% (HSE06 by 0.30 eV). The scale of Hf is set in a metallic crystal, and carries over to other materials less well. On such scales r²SCAN's binding energies of gases were off from measurements by -0.1 to +0.1 eV for Sn, -1.2 to -0.3 eV for Ti, -1.1 to -0.3 eV for Cr, +0.3 to +0.4 eV for Fe and +0.2 to +0.9 eV for Co (at most 0.3%), and no other element was tested. A distance between such a line and another element's has that error too, and shifts between like compounds should be surer. On the molecules by which we chose the PAW files, r²SCAN's shifts differed on average from those of all-electron PySCF, whose whole core relaxes, by 0.04 eV for Hf (2%; 3 molecules; 0.25 eV in the final-state part alone), 0.09 eV for Cl (3%; 7 molecules; 0.03 eV in the final-state part alone), 0.05 eV for C (1%; 10 molecules; 0.03 eV in the final-state part alone) and 0.03 eV for O (2%; 8 molecules; 0.05 eV in the final-state part alone). In tests on a few insulators and semiconductors, a line moved by 0.03 eV on average and 0.16 at most with the holes twice as far apart, at the same coverage (21 holes, in PBEsol); by 0.03 eV on average and 0.10 at most with a thicker slab (9 holes, in PBEsol); by 0.01 eV on average and 0.08 at most with a finer k-mesh (15 holes, in PBEsol); by 0.03 eV on average and 0.13 at most with a cutoff of 600 eV and exact projectors (9 holes, in r²SCAN). Between our thin slabs of one compound, the distance of the substrate's own lines from each other varies by up to about 0.4 eV (0.7 in SrTiO₃). No shift of a surface species from a free molecule was checked against measurements, and such a one also has the error of the face's vacuum level. The lines are for this coverage, and include the field of the species in the other cells. In three PBEsol tests outside metals, a quarter of the coverage moved a line by 0.14 to 0.37 eV, or 14 to 27% of the species' change to the vacuum level. A line also depends on its structure: bonds 0.02 Å shorter moved one molecule's Hf 4f by 0.22 eV.", "doubts_on_the_structure": ["Each line's atom is described by its bonds in the structure that was used."], "substrate": {"about": "Its own lines are of a hole on one atom near the clean slab's middle, which is only 5 Å under its outermost atoms, moved by their initial-state shifts to the mean of that element's atoms there.", "binding_energy_eV": {"Hf 4f7/2": {"r²SCAN": 21.33, "HSE06": 21.31, "PBEsol": 20.97}, "O 1s": {"r²SCAN": 535.2, "HSE06": 535.2, "PBEsol": 535.35}}, "standard_deviation_of_those_atoms'_levels_in_r²SCAN_eV": {"Hf": 0.05, "O": 0.21}, "electronic_permittivity_in_the_slab's_middle_in_r²SCAN": 4.5, "change_of_the_vacuum_level_from_the_clean_face's_in_r²SCAN_eV": -0.73}, "lines": [{"line": "Hf 4f7/2", "atom": "Hf1", "which_is": "Hf in C10H10ClHf, bonded to 10 C and Cl, and to O of the surface", "atoms_like_it_with_itself": 1, "bond_lengths_ang": {"C": "2.49 to 2.55", "Cl": [2.5], "surface O": [1.92]}, "height_over_the_clean_face's_outermost_heavy_atom_ang": 1.8, "binding_energy_eV": {"r²SCAN": 21.43, "HSE06": 21.33, "PBEsol": 21.13}, "shifts": [{"from": "the substrate's own line", "eV": {"r²SCAN": 0.11, "HSE06": 0.03, "PBEsol": 0.16}, "initial-state_part_in_r²SCAN_eV": 0.26, "final-state_part_in_r²SCAN_eV": -0.15}, {"from": "free HfCp2Cl2's Hf bonded to 2 Cl and 10 C", "eV": {"r²SCAN": -0.78, "HSE06": -0.75, "PBEsol": -0.82}, "initial-state_part_in_r²SCAN_eV": 0.08, "final-state_part_in_r²SCAN_eV": -0.86}], "in_r²SCAN": {"bader_charge_without_and_with_the_hole_e": [2.26, 2.2], "species'_gain_of_bader_electrons_with_the_hole": 0.27, "correction_for_the_hole's_images_already_included_eV": 2.87}}, {"line": "Cl 2p3/2", "atom": "Cl2", "which_is": "Cl in C10H10ClHf, bonded to Hf, and to Hf of the surface", "atoms_like_it_with_itself": 1, "bond_lengths_ang": {"Hf": [2.5], "surface Hf": [2.77]}, "height_over_the_clean_face's_outermost_heavy_atom_ang": 1.1, "binding_energy_eV": {"r²SCAN": 204.12, "HSE06": 204.13, "PBEsol": 204.12}, "shifts": [{"from": "free HfCp2Cl2's Cl bonded to Hf", "eV": {"r²SCAN": -0.08, "HSE06": -0.04, "PBEsol": -0.16}, "initial-state_part_in_r²SCAN_eV": 0.97, "final-state_part_in_r²SCAN_eV": -1.05}], "in_r²SCAN": {"bader_charge_without_and_with_the_hole_e": [-0.69, 0.02], "species'_gain_of_bader_electrons_with_the_hole": 0.15, "correction_for_the_hole's_images_already_included_eV": 2.76}}, {"line": "C 1s", "atom": "C3", "which_is": "C in C10H10ClHf, bonded to H, 2 C and Hf", "atoms_like_it_with_itself": 10, "bond_lengths_ang": {"H": [1.08], "C": [1.4, 1.42], "Hf": [2.53]}, "height_over_the_clean_face's_outermost_heavy_atom_ang": 3.2, "binding_energy_eV": {"r²SCAN": 289.94, "HSE06": 290.04, "PBEsol": 289.97}, "shifts": [{"from": "free HfCp2Cl2's C bonded to H, 2 C and Hf", "eV": {"r²SCAN": -0.59, "HSE06": -0.57, "PBEsol": -0.65}, "initial-state_part_in_r²SCAN_eV": 0.26, "final-state_part_in_r²SCAN_eV": -0.85}], "in_r²SCAN": {"bader_charge_without_and_with_the_hole_e": [-0.14, -1.28], "species'_gain_of_bader_electrons_with_the_hole": 0.14, "range_of_the_like_atoms'_initial-state_shifts_from_this_one_eV": [-0.27, 0.12], "correction_for_the_hole's_images_already_included_eV": 2.98}}, {"line": "Hf 4f7/2", "atom": "Hf4", "which_is": "surface Hf bonded to 6 O, and to Cl of the species", "atoms_like_it_with_itself": 1, "bond_lengths_ang": {"O": [2.05, 2.06, 2.15, 2.15, 2.17, 2.24], "species Cl": [2.77]}, "height_over_the_clean_face's_outermost_heavy_atom_ang": -1.6, "binding_energy_eV": {"r²SCAN": 21.58, "HSE06": 21.59, "PBEsol": 21.2}, "shifts": [{"from": "the substrate's own line", "eV": {"r²SCAN": 0.25, "HSE06": 0.28, "PBEsol": 0.23}, "initial-state_part_in_r²SCAN_eV": 0.22, "final-state_part_in_r²SCAN_eV": 0.03}], "in_r²SCAN": {"bader_charge_without_and_with_the_hole_e": [2.66, 2.79], "correction_for_the_hole's_images_already_included_eV": 2.49}}, {"line": "O 1s", "atom": "O5", "which_is": "surface O bonded to Hf, and to Hf of the species", "atoms_like_it_with_itself": 1, "bond_lengths_ang": {"Hf": [2.02], "species Hf": [1.92]}, "hydrogen_bonds": ["accepted from O, 1.90 Å from the H"], "height_over_the_clean_face's_outermost_heavy_atom_ang": 0.0, "binding_energy_eV": {"r²SCAN": 534.82, "HSE06": 534.75, "PBEsol": 534.98}, "shifts": [{"from": "the substrate's own line", "eV": {"r²SCAN": -0.39, "HSE06": -0.44, "PBEsol": -0.36}, "initial-state_part_in_r²SCAN_eV": -0.35, "final-state_part_in_r²SCAN_eV": -0.04}], "in_r²SCAN": {"bader_charge_without_and_with_the_hole_e": [-1.24, -0.76], "correction_for_the_hole's_images_already_included_eV": 2.71}}], "agreement_of_the_functionals": {"shifts_whose_sign_they_agree_on": 4, "shifts_whose_sign_they_disagree_on": 0, "other_shifts_within_0.1_eV_of_zero_in_one_or_more": 2, "their_mean_span": "0.09 eV, or 24% of the shifts' mean size"}, "clean_face's_top_atoms'_binding_energies_in_r²SCAN_eV": ["O bonded to H and Hf, 0.0 Å deep: 535.96", "Hf bonded to 7 O, 1.9 Å deep: 21.28", "Hf bonded to 7 O, 2.2 Å deep: 21.59", "O bonded to H and 2 Hf, 0.6 Å deep: 536.22", "O bonded to 3 Hf, 1.3 Å deep: 534.75", "O bonded to 3 Hf, 1.2 Å deep: 535.15", "Hf bonded to 6 O, 1.9 Å deep: 21.52", "O bonded to 4 Hf, 2.8 Å deep: 535.51", "O bonded to 3 Hf, 2.0 Å deep: 534.75", "O bonded to 3 Hf, 1.7 Å deep: 535.11", "O bonded to 3 Hf, 3.2 Å deep: 535.19"], "structure": {"about": "In Å, with z along the outward normal. The atoms with lines are numbered, and the rest of the species and the slab's nearest atoms follow.", "cell_ang": [[11.87, 0.0, 0.0], [-4.945, 11.033, 0.0], [0.0, 0.0, 26.0]], "atoms": ["Hf1 0.00 0.00 0.00", "Cl2 1.81 1.57 -0.72", "C3 1.86 -0.97 1.42", "Hf4 2.63 1.51 -3.36", "O5 -0.57 -0.50 -1.76", "C -0.83 2.23 0.93", "C -1.68 1.91 -0.16", "C -2.40 0.74 0.19", "C -1.98 0.33 1.48", "C -1.01 1.26 1.94", "H -0.15 3.06 0.96", "H -1.73 2.45 -1.09", "H -3.11 0.22 -0.43", "H -2.35 -0.53 2.02", "H -0.51 1.24 2.89", "C 0.66 -1.40 2.00", "C 0.00 -2.24 1.07", "C 0.84 -2.38 -0.06", "C 1.97 -1.57 0.14", "H 2.57 -0.28 1.85", "H 0.28 -1.12 2.97", "H -0.95 -2.75 1.21", "H 0.62 -2.97 -0.94", "H 2.78 -1.40 -0.56", "H -1.42 -2.18 -2.03", "Hf -0.35 -0.05 -3.72", "O 3.63 0.59 -4.89", "O 3.90 3.10 -3.71", "O 0.85 1.56 -4.56", "O 4.39 0.71 -2.40", "O 1.72 -0.46 -3.20", "O 1.56 3.44 -2.99", "O 0.90 -4.00 -2.93", "O -1.27 4.41 -2.41", "O -1.45 1.80 -3.51", "H 4.88 1.45 -1.97", "O -2.36 -0.59 -3.78", "O -1.93 -2.93 -2.39", "O 7.18 -0.31 -2.93", "H -0.76 5.17 -2.02", "O -3.89 3.27 -3.09", "O 0.04 -2.01 -4.42", "Hf 2.14 -2.45 -3.71", "O 4.16 -1.89 -3.50", "Hf 5.37 -0.28 -4.00", "Hf -3.46 1.23 -3.71", "Hf -0.22 3.39 -4.02", "Hf 2.81 4.93 -3.71"]}, "run_times": ["the ground state of a slab in VASP, in PBEsol and then r²SCAN and then HSE06, with its answer to a field (147 atoms): 3,904 s on 16 vCPUs (AMD EPYC).", "a core hole of a slab in VASP, in PBEsol and then r²SCAN and then HSE06, 5 runs (147 atoms): 2,137 to 4,570 s each on 16 vCPUs (AMD EPYC, Intel Xeon)."]}